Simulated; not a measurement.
{"formula": "Ti6GaSn", "space_group": "Pm-3", "property": "orbital make-up of the electronic states", "method": {"name": "r²SCAN, with Löwdin's projections of the states", "program": "our DFT code", "known_error": "In our tests on 61 crystals, our DFT code and VASP agreed within 0.05 eV on a centre and 1 point on a share nine times in ten, but another choice of orbitals often changes a share by 10 to 60% of itself, and typically moves a centre by 0.1 eV, or by 0.3 for an early metal's d and 0.7 for a metal's p."}, "notes": ["Our DFT code projects the states on free atoms' orbitals, made orthogonal by Löwdin's method, and our own script averages over energy, so counts and shares are approximate.", "A shell's centre is the mean energy of the middle 80% of its filled states, over all its element's atoms, and its marks are the means around their 10% and 90% points. Its count includes its share of the bonds, so a formally empty shell has one too.", "Energies are from the Fermi level, and states are counted down to −17 eV. A shell may have gaps between its marks, so its centre is a mean and needn't be a level. Weight in a distant band can pull a mark far out, and the centre too.", "Densities of states are of both spins, and are converged to about 5%, except beside narrow peaks and in dips. Those at the Fermi level are averaged over about 0.1 eV, so beside a steep edge they take in its tail.", "The rest of the states lies in shells that aren't named, such as most elements' outer s, or in no orbital, as between the atoms. Most metals' empty p shells aren't projected on, so their neighbours' counts and shares take in part of that weight.", "These states are calculated without spin–orbit coupling, which would split Sn 5p.", "The remaining notes are on the crystal's structure and ground state.", "r²SCAN can give a metal moments that are too large, or that the real one lacks, and can choose the wrong order."], "caution": "The crystal's structure or ground state is in some doubt; see the notes after the results.", "structure": {"cell": {"a": 5.19}, "sites": [["Ti", "6f", 0.2439, 0, 0.5], ["Ga", "1a", 0, 0, 0], ["Sn", "1b", 0.5, 0.5, 0.5]], "relaxed_in": "r²SCAN", "starting_structure": "a calculated one from the Open Quantum Materials Database"}, "values": {"filled_shells": {"Ti 3d": {"electrons_per_atom": 2.9, "centre_eV": -1.28, "lower_mark_eV": -3.3, "upper_mark_eV": -0.2}, "Ga 4s": {"electrons_per_atom": 1.2, "centre_eV": -6.74, "lower_mark_eV": -7.1, "upper_mark_eV": -4.4}, "Ga 4p": {"electrons_per_atom": 2.9, "centre_eV": -2.23, "lower_mark_eV": -4.2, "upper_mark_eV": -0.9}, "Sn 5s": {"electrons_per_atom": 1.3, "centre_eV": -8.34, "lower_mark_eV": -8.9, "upper_mark_eV": -5.5}, "Sn 5p": {"electrons_per_atom": 3.3, "centre_eV": -3.07, "lower_mark_eV": -4.4, "upper_mark_eV": -1.3}}, "states_at_the_fermi_level_per_eV_per_atom": 0.87, "mean_states_per_eV_per_atom_in_ranges_from_the_fermi_level": {"−1.5 to 0 eV": 1.1, "−0.3 to 0 eV": 1.23, "0 to 0.3 eV": 0.66, "0 to 1.5 eV": 0.98}, "shares_at_the_fermi_level_percent": {"Ti 3d": 82, "Ga 4p": 4, "Sn 5p": 3, "the rest": 12}, "states_at_the_fermi_level_per_eV_per_atom_of_its_element": {"Ti 3d": 0.94, "Ga 4s": 0.015, "Ga 4p": 0.26, "Sn 5s": 0.018, "Sn 5p": 0.18}}, "ground_state": {"method": "r²SCAN", "program": "our DFT code", "energy_above_hull_meV_per_atom": 26, "magnetic_order": "ferromagnetic", "kind_of_order_is_decided_in_this_method": false}, "notes_on_the_results": {"notes": ["Within 1.5 eV of the Fermi level the density of states, per eV and atom and averaged over about 0.1 eV, is highest (1.54) at the lower end of that range. Within 1.5 eV of the Fermi level it is lowest (0.64) at +0.15 eV.", "The remaining notes are on the crystal's structure and ground state.", "The magnetic order is undecided, since the lowest states are too close to rank with confidence."]}, "run_times": {"this_property": ["Our DFT code, r²SCAN single point with density of states, 2 runs (8 atoms, 7×7×7 k-mesh, 13×13×13 k-mesh for the density of states, spin-polarised): 21 to 26 s each on 16 vCPUs (Intel Xeon)."]}}